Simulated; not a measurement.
{"formula": "Gd2Te4SO14", "space_group": "P-1", "property": "a calculation that gave no result", "of": {"calculation": "magnetocrystalline anisotropy", "settings": {"functional": "r2SCAN", "self-consistent": true}}, "method": {"name": "magnetocrystalline anisotropy, for the crystal as relaxed in r²SCAN", "program": "dft"}, "notes": ["The remaining notes are on the crystal's structure and ground state.", "The gap in r²SCAN is typically 20 to 30% too narrow, by our tests.", "r²SCAN can choose the wrong magnetic order, or give one to a crystal that really has none."], "caution": "The crystal's structure or ground state is in some doubt; see the notes after the results.", "structure": {"cell": {"a": 6.893, "b": 9.419, "c": 10.004, "alpha": 90.07, "beta": 72.78, "gamma": 88.22}, "sites": [["Gd", "2i", 0.1324, 0.197, 0.4189], ["Gd", "2i", 0.2594, 0.9761, 0.7198], ["Te", "2i", 0.1261, 0.2523, 0.0432], ["Te", "2i", 0.2599, 0.8933, 0.2153], ["Te", "2i", 0.4281, 0.6371, 0.8592], ["Te", "2i", 0.4432, 0.6951, 0.458], ["S", "2i", 0.0213, 0.4541, 0.7169], ["O", "2i", 0.0193, 0.9222, 0.3661], ["O", "2i", 0.0344, 0.3823, 0.5832], ["O", "2i", 0.0828, 0.1221, 0.1921], ["O", "2i", 0.0879, 0.4057, 0.2794], ["O", "2i", 0.09, 0.6293, 0.1621], ["O", "2i", 0.1822, 0.1157, 0.9045], ["O", "2i", 0.2197, 0.8051, 0.5629], ["O", "2i", 0.2304, 0.4791, 0.7228], ["O", "2i", 0.2254, 0.7804, 0.8864], ["O", "2i", 0.3671, 0.1631, 0.5599], ["O", "2i", 0.3895, 0.7317, 0.2813], ["O", "2i", 0.3987, 0.0238, 0.2913], ["O", "2i", 0.4207, 0.2543, 0.0451], ["O", "2i", 0.4453, 0.3137, 0.3258]], "relaxed_in": "r²SCAN", "starting_structure": "a measured one from the Crystallography Open Database"}, "ground_state": {"method": "r²SCAN", "program": "dft", "energy_above_hull_meV_per_atom": 0, "magnetic_order": "ferrimagnetic", "kind_of_order_is_decided_in_this_method": false}, "notes_on_the_results": {"notes": ["The anisotropy is not settled, since the spins' response to spin–orbit coupling comes out unstable. An unstable response may be the method's fault, or the calculated collinear order may be no minimum.", "The remaining notes are on the crystal's structure and ground state.", "The magnetic order is undecided, since the lowest states are too close to rank with confidence. Its opposed Gd moments are equal, as in an antiferromagnet, and it counts as ferrimagnetic only because no symmetry relates their sites."]}, "run_times": {"this_calculation": ["r²SCAN single point with force-theorem magnetic anisotropy, stopped by an error, 3 runs (42 atoms, 20 k-points, spin-polarised): 2.5 to 3.7 min each on 16 vCPUs, summing to 9.7 min."]}}